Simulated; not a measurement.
{"formula": "Cr2V4O13", "space_group": "P2_1/c", "property": "band gap", "method": {"name": "HSE06, without phonons or spin–orbit coupling", "program": "dft", "known_error": "In our tests on 44 magnetic insulators of 3d metals, HSE06 missed the measured gap, mostly an edge of absorption, by 0.7 eV on average, and was usually too wide."}, "notes": ["HSE06's band edges were sought on its k-mesh, at points where the ground state's bands lie at or near their edges, and where its own levels pointed to a narrower gap. So a place that symmetry doesn't fix is usually taken from those bands, and is only rough.", "Excitations within a partly filled d shell can absorb light far below this gap.", "Coordinates of k are in the reciprocal axes of the conventional cell.", "The remaining notes are on the crystal's structure and ground state.", "r²SCAN+U can choose the wrong magnetic order, or give one to a crystal that really has none."], "values": {"band_gap_eV": 3.42, "gap_type": "indirect", "valence_top_at": "zone-boundary point k = (0, 0, 0.5)", "conduction_bottom_at": "zone-boundary point k = (0.5, 0.5, 0)", "least_direct_gap_eV": 3.46, "least_direct_gap_at": "near k = (0.13, 0.17, −0.08)", "sizes_of_the_largest_moments_within_atomic_spheres_μB": {"Cr": 2.39}}, "measured": ["Measured on V4Cr2O13 (P21/c): band gap 2.52 eV (film, UV-vis spectroscopy)."], "structure": {"cell": {"a": 8.292, "b": 9.323, "c": 14.516, "beta": 102.6}, "sites": [["Cr", "4e", 0.1896, 0.0012, 0.0156], ["Cr", "4e", 0.3127, 0.5012, 0.9921], ["V", "4e", 0.0347, 0.2106, 0.5936], ["V", "4e", 0.2464, 0.2231, 0.8293], ["V", "4e", 0.3585, 0.7388, 0.6746], ["V", "4e", 0.4575, 0.7067, 0.4081], ["O", "4e", 0.0067, 0.1144, 0.0472], ["O", "4e", 0.1131, 0.2244, 0.7171], ["O", "4e", 0.1501, 0.634, 0.9261], ["O", "4e", 0.1585, 0.1159, 0.5414], ["O", "4e", 0.1772, 0.1123, 0.9007], ["O", "4e", 0.2164, 0.6172, 0.6292], ["O", "4e", 0.2743, 0.1146, 0.3769], ["O", "4e", 0.3444, 0.6169, 0.1068], ["O", "4e", 0.3551, 0.616, 0.4751], ["O", "4e", 0.3423, 0.7103, 0.2895], ["O", "4e", 0.3574, 0.1325, 0.0855], ["O", "4e", 0.4436, 0.1615, 0.8168], ["O", "4e", 0.4897, 0.6163, 0.9514]], "relaxed_in": "r²SCAN+U (U = 1 eV on Cr and 1 eV on V)", "starting_structure": "a calculated one from the Materials Project"}, "ground_state": {"method": "r²SCAN+U", "program": "dft", "energy_above_hull_meV_per_atom": 0, "band_gap_eV": 2.19, "magnetic_order": "antiferromagnetic"}, "run_times": {"this_property": ["HSE06 single point with band energies (76 atoms, 4 k-points, bands at 3 k-points, spin-polarised): 99 s on 32 vCPUs (AMD EPYC)."]}}